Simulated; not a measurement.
{"step": "H in the O vacancy → the vacancy + H on a nearby anion, in a cell of charge +1", "site": "a vacancy of O", "place": "1.9 Å into the amorphous HfO₂ from interface 1, amorphous InGaZnO₄ under amorphous HfO₂", "stack": "amorphous HfO₂ on amorphous InGaZnO₄", "series": ["the reactions of one O vacancy (at O193, a vacancy of O) in a stack of amorphous HfO₂ on amorphous InGaZnO₄, by the reagent", "the step H in the O vacancy → the vacancy + H on a nearby anion, in a cell of charge +1, at the O vacancy of amorphous HfO₂ in a stack of amorphous HfO₂ on amorphous InGaZnO₄, by its depth at interface 1, amorphous InGaZnO₄ under amorphous HfO₂", "H in the O vacancy → the vacancy + H on a nearby anion, in a cell of charge +1, at the vacancy that O193 leaves in a stack of amorphous HfO₂ on amorphous InGa₃Zn₂O₈, and in stacks made from the same glass, by the channel's share of In among In and Ga"], "model": "The clean cell has 260 atoms and is 11.0 × 11.0 Å in the plane. It repeats 14 Å of amorphous InGaZnO₄ and 12 Å of amorphous HfO₂, with no vacuum. The periodic stack has 14 Å of amorphous InGaZnO₄ and 12 Å of amorphous HfO₂, with two abrupt interfaces and no hydrogen. Both glasses were melted and quenched together, with walls to keep their cations from mixing, on the learned potential NEP89, and then annealed on the learned potential PET-MAD, while a restraint kept the layers from polarising along the normal. This one was chosen from 8 that r²SCAN relaxed, by their energies, gaps, built-in fields and odd coordinations. r²SCAN aged it by keeping whichever of 280 local disturbances lowered it, and relaxed its atoms and its period at a fixed area. It is one model of many possible local structures.", "method": "Plane-wave PAW DFT in our DFT code, with waves that fade out about a cutoff of 510 eV and end at 561, the one k-point (¼, ¼, ¼) and 0.01 eV of Gaussian smearing. A model of springs sketched routes for this step, with its possible partners and the sides from which they meet. A learned potential followed those, and proposed 4 routes. The meta-GGA r²SCAN took a single point at each one's top, and relaxed the ends of each, with all atoms free in a fixed lattice. It ran a climbing-image nudged elastic band of five inner images on 2 of them, and the one with about the lowest top is given, with a preference for the named bonds and for low ends. The values in the screened hybrid HSE06 and the double range-separated hybrid HISS are single points on r²SCAN's structures. A charge's periodic images are removed by this study's own solution of Komsa and Pasquarello's model for layered dielectrics. A band edge is the bulk's in the same functional, lined up by the potential in its layer. Every functional's start, top and end were solved with a search for lower electronic states. This is one step at one site of one model, and another mechanism can be lower. The energies have no vibrations, tunnelling or temperature.", "known_errors": "Against 10 measured activation energies of H₂'s reaction with dangling bonds and of the H's loss, with zero-point terms, HSE06 was 0.35 eV off on average (16% of their size). That missed our marks, but beat predicting no change between like cases. The others' mean misses were: HISS 0.36 eV (17%), r²SCAN 0.39 eV (18%). At the Si and Ge of a channel, its barriers counted from H₂ in the gas were on average 0.33 eV too low (21%), and its energies to free an H atom 0.48 eV too high (18%). Some of the measured barriers count from H₂ dissolved in the oxide, which could move that first error by 0.1 eV (6%) either way. Those are all in Si, SiGe, SiC or SiO₂, and no other material's, passivant's or step's energy was checked. In 162 cases drawn at random, a wider search from another seed found a top over 0.1 eV lower in r²SCAN for 11, by up to 1.05 eV (65% of its barrier). In 124 cases, VASP's r²SCAN barrier on the same structures differed by 0.01 eV on average (0.9%).", "notes": ["The hybrids' values are single points on r²SCAN's path.", "In HSE06, HISS and r²SCAN the top has an electron in the stack's own bands, or on atoms further from the site. Its energy then may depend on this thin cell, so no barrier or reaction energy uses it.", "In HSE06, HISS and r²SCAN the end has two electrons in the stack's own bands, or on atoms further from the site. Its energy then may depend on this thin cell, so no barrier or reaction energy uses it."], "conventions": "The reaction energy is the end's less the start's. Each is this route's own local minimum, with the reactants or the products side by side, and their lowest form can lie well under it. Atoms keep their numbers in the clean stack, but for added ones and the site's own H, which follow those, and z runs across the layers. Each near atom is given in one periodic image, so a bond may cross the cell's edge. An IAO charge is an atom's charge in our DFT code's intrinsic atomic orbitals. This thin cell's gap is wider than the bulk's, so it can hold a carrier on atoms that it would leave in a thick layer.", "bonds_in_r²SCAN": {"broken": ["In21–O237", "In23–O113", "In23–O114", "In23–O212", "Zn51–O95", "Hf144–H261", "Hf178–H261"], "formed": ["In23–O79", "In23–O90", "In29–In33", "Zn60–O213", "O237–H261"]}, "paths": {"r²SCAN": {"note": "These energies are of the electronic state that the band followed. With the atoms unmoved, the search for lower states lowered the top by 0.27 eV. Only the start, top and end were searched.", "distance_along_it_angstrom": [0.0, 1.03, 1.98, 3.09, 4.18, 4.97, 5.84], "uncorrected_energy_eV": [0.0], "lengths_angstrom": {"In21–O237": [2.24, 2.23, 2.24, 2.2, 2.26, 2.58, 2.56], "In23–O79": [3.03, 2.52, 2.23, 2.19, 2.17, 2.15, 2.12], "In23–O90": [2.89, 2.25, 2.11, 2.11, 2.11, 2.1, 2.11], "In23–O113": [2.15, 2.55, 3.28, 3.53, 3.75, 3.88, 3.93], "In23–O114": [2.25, 2.93, 3.35, 3.36, 3.33, 3.3, 3.16], "In23–O212": [2.36, 2.3, 2.29, 2.23, 2.32, 2.46, 2.68], "In29–In33": [3.31, 3.33, 3.38, 3.37, 3.32, 3.25, 2.9], "Zn51–O95": [2.12, 2.22, 2.17, 2.17, 2.15, 2.16, 2.52], "Zn60–O213": [2.38, 2.22, 2.14, 2.16, 2.13, 2.09, 2.05], "Hf144–H261": [2.04, 2.04, 2.19, 1.93, 2.09, 2.61, 2.69], "Hf178–H261": [2.01, 2.01, 2.14, 3.08, 3.86, 4.23, 4.33], "O237–H261": [2.82, 2.79, 2.91, 2.56, 1.58, 0.97, 0.97]}}}, "hydrogen's_vibrations_in_r²SCAN": {"moving_atoms_with_all_others_held": ["H261"], "harmonic_modes_per_cm": {"start": [905, 1120, 1380], "top": ["895i", 496, 1020], "end": [731, 813, 3541]}, "zero_point_energy_to_add_eV": {"barrier": {"H": -0.117, "D": -0.083}, "reverse_barrier": {"H": -0.221, "D": -0.157}, "reaction_energy": {"H": 0.104, "D": 0.074}}}, "electrons_in_HSE06": {"gap of amorphous InGaZnO₄, eV": 2.62, "start": {"iao_charges": {"H261": -0.29, "Hf178": 1.47, "Hf144": 1.5, "Hf179": 1.52, "O237": -0.81}, "localised orbitals over the valence edge of amorphous InGaZnO₄": [{"eV": 5.64, "spin": "both", "filling": 0.0, "largest_shares": {"Hf178": 0.15, "Hf144": 0.08, "H261": 0.05}}]}, "top": {"iao_charges": {"H261": -0.01, "Hf178": 1.52, "Hf144": 1.48, "Hf179": 1.52, "O237": -0.75}, "hirshfeld_spins": {"H261": 0.35, "O237": 0.26, "Hf144": 0.14, "In33": -0.07}}, "end": {"iao_charges": {"H261": 0.39, "Hf178": 1.52, "Hf144": 1.56, "Hf179": 1.51, "O237": -0.77}}}, "ends_in_r²SCAN": {"start": [{"atom": "H261", "bonds_angstrom": {"Hf178": 2.013, "Hf144": 2.042}, "bond_angles_degrees": [107.6]}, {"atom": "Hf178", "bonds_angstrom": {"O88": 1.991, "H261": 2.013, "O137": 2.066, "O117": 2.138, "O97": 2.205, "O113": 2.214, "O242": 2.361}}, {"atom": "Hf144", "bonds_angstrom": {"H261": 2.042, "O237": 2.061, "O91": 2.099, "O113": 2.131, "O128": 2.137, "O195": 2.15, "O212": 2.25}}, {"atom": "Hf179", "bonds_angstrom": {"O190": 2.022, "O128": 2.07, "O127": 2.119, "O187": 2.183, "O97": 2.225, "O129": 2.227, "O140": 2.388}}, {"atom": "O237", "bonds_angstrom": {"Ga15": 1.927, "Hf144": 2.061, "In21": 2.24}, "bond_angles_degrees": [95.8, 114.9, 145.7]}], "end": [{"atom": "H261", "bonds_angstrom": {"O237": 0.973}}, {"atom": "Hf178", "bonds_angstrom": {"O137": 1.989, "O88": 1.993, "O113": 2.024, "O97": 2.159, "O117": 2.187, "O242": 2.366}}, {"atom": "Hf144", "bonds_angstrom": {"O91": 1.949, "O113": 2.007, "O128": 2.07, "O195": 2.113, "O212": 2.141, "O237": 2.273}}, {"atom": "Hf179", "bonds_angstrom": {"O190": 2.032, "O128": 2.096, "O127": 2.098, "O187": 2.156, "O129": 2.202, "O97": 2.238, "O140": 2.284}}, {"atom": "O237", "bonds_angstrom": {"H261": 0.973, "Ga15": 2.026, "Hf144": 2.273}, "bond_angles_degrees": [92.3, 104.7, 108.7]}]}, "near_atoms_in_r²SCAN_angstrom": {"start": {"H261": [-0.37, -1.37, 0.99], "O237": [-0.08, 0.15, -1.37], "Hf144": [0.76, -1.61, -0.7], "O190": [0.35, 0.85, 2.3], "O113": [-1.04, -2.75, -0.79], "Ga15": [1.59, 0.99, -1.84], "O128": [2.01, -1.5, 1.03], "O182": [2.4, 1.53, -0.08], "O195": [2.56, -0.65, -1.38], "Zn57": [-2.7, -1.55, -1.09], "In21": [-1.9, 1.11, -2.25], "Hf179": [1.34, -0.82, 2.87], "O85": [-3.25, 0.29, -0.94], "O82": [0.8, 2.61, -2.23], "Zn60": [-0.22, 3.39, -0.86], "O212": [0.54, -2.11, -2.88], "Hf178": [-1.25, -3.13, 1.38], "O97": [0.45, -2.86, 2.75], "O227": [-2.27, -0.91, -3.15], "O117": [-3.08, -2.15, 0.86], "O91": [1.73, -3.4, -1.18], "O213": [-2.41, 3.18, -1.78], "O218": [1.92, 0.57, -3.71], "O88": [-2.1, -2.71, 3.13], "Ga2": [2.25, -2.91, -3.16], "In23": [-0.6, -4.12, -2.38], "In33": [-2.17, 4.32, -3.45], "Zn51": [-3.73, -4.0, -3.1], "O90": [1.86, -4.57, -3.83], "O114": [-2.54, -5.16, -1.91], "O79": [-0.38, 4.61, -4.37], "In29": [-2.9, 1.85, -5.54], "O95": [-4.36, -2.86, -4.77]}, "top, those over 0.1 Å from the start": {"H261": [0.0, 0.0, 0.0], "O237": [-0.08, 0.05, -1.58], "Hf144": [0.84, -1.75, -0.78], "O113": [-0.99, -2.4, -0.29], "Zn57": [-2.7, -1.49, -0.89], "O82": [0.74, 2.53, -2.16], "Zn60": [-0.38, 3.41, -0.92], "O212": [0.58, -2.24, -2.88], "Hf178": [-1.38, -3.28, 1.49], "O97": [0.35, -2.8, 2.67], "O117": [-3.21, -2.15, 1.07], "O91": [1.9, -3.47, -1.19], "O213": [-2.32, 3.11, -1.76], "O218": [2.0, 0.63, -3.72], "O88": [-2.16, -2.77, 3.25], "Ga2": [2.43, -2.82, -3.13], "In23": [-0.04, -4.44, -3.3], "In33": [-2.27, 4.31, -3.4], "O90": [1.96, -4.41, -3.96], "O114": [-2.89, -5.33, -1.84]}, "end, those over 0.1 Å from the start": {"H261": [-0.22, 0.5, -0.24], "O237": [-0.03, 0.14, -1.13], "Hf144": [0.96, -1.87, -0.74], "O190": [0.27, 0.74, 2.25], "O113": [-0.93, -2.3, -0.21], "Ga15": [1.7, 0.96, -1.8], "O128": [1.9, -1.52, 1.06], "Zn57": [-2.69, -1.53, -0.9], "In21": [-2.08, 1.09, -2.33], "O82": [0.82, 2.51, -2.1], "Zn60": [-0.44, 3.43, -1.0], "O212": [0.62, -2.05, -2.85], "Hf178": [-1.37, -3.3, 1.5], "O97": [0.37, -2.82, 2.69], "O227": [-2.25, -1.01, -3.09], "O117": [-3.2, -2.21, 1.03], "O91": [1.83, -3.55, -1.2], "O213": [-2.34, 3.08, -1.67], "O88": [-2.16, -2.78, 3.25], "Ga2": [2.34, -2.77, -3.31], "In23": [-0.13, -4.57, -3.32], "In33": [-2.51, 4.19, -3.5], "Zn51": [-3.71, -4.04, -2.88], "O90": [1.84, -4.37, -4.03], "O114": [-2.79, -5.39, -1.82], "In29": [-2.8, 2.05, -5.43], "O95": [-4.36, -2.71, -4.93]}}, "other_routes_in_r²SCAN": ["Its top lies 0.03 eV over the given one's."], "run_times": ["r²SCAN relaxation in our DFT code (260 atoms): 120 s on 16 vCPUs (AMD EPYC).", "r²SCAN single point with a search for lower states in our DFT code, 4 runs (260 atoms): 162 to 714 s each on 32 vCPUs (AMD EPYC).", "sketches of the reaction's routes from a model of springs: 5 s on 2 vCPUs (AMD EPYC).", "searches for saddles and their ends with a learned potential, and not DFT (260 atoms): 28 s on one shared H100.", "r²SCAN single point in our DFT code, 4 runs (260 atoms): 88 to 111 s each on 16 vCPUs (AMD EPYC).", "r²SCAN relaxation of a reaction's end in our DFT code, 8 runs (260 atoms): 211 to 914 s each on 16 vCPUs (AMD EPYC, Intel Xeon).", "r²SCAN elastic band in our DFT code, 2 runs (260 atoms): 1,166 to 1,282 s each on 32 vCPUs (AMD EPYC).", "HSE06 single point with a search for lower states in our DFT code, 4 runs (260 atoms): 59 to 77 s each on one H200.", "HISS single point with a search for lower states in our DFT code, 2 runs (260 atoms): 84 to 90 s each on one H200.", "HISS single point with a search for lower states in our DFT code, 2 runs (260 atoms): 93 to 103 s each on one H100.", "r²SCAN displacements of hydrogen in our DFT code, 3 runs (260 atoms): 350 to 424 s each on 16 vCPUs (AMD EPYC)."]}